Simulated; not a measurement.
{"formula": "C18H34MgN4O14", "space_group": "P-1", "property": "orbital make-up of the electronic states", "method": {"name": "r²SCAN+rVV10, with Löwdin's projections of the states", "program": "our DFT code", "known_error": "In our tests on 61 crystals, our DFT code and VASP agreed within 0.05 eV on a centre and 1 point on a share nine times in ten, but another choice of orbitals often changes a share by 10 to 60% of itself, and typically moves a centre by 0.1 eV, or by 0.3 for an early metal's d and 0.7 for a metal's p."}, "notes": ["Our DFT code projects the states on free atoms' orbitals, made orthogonal by Löwdin's method, and our own script averages over energy, so counts and shares are approximate.", "A shell's centre is the mean energy of the middle 80% of its filled states, over all its element's atoms, and its marks are the means around their 10% and 90% points. Its count includes its share of the bonds, so a formally empty shell has one too.", "Energies are from the valence-band top, and states are counted down to −12 eV. A shell may have gaps between its marks, so its centre is a mean and needn't be a level. Weight in a distant band can pull a mark far out, and the centre too.", "The shares of the highest filled and the lowest empty state are means over any states that are degenerate with them. Those within 0.3 eV can differ, since a flatter band nearby can outweigh that state.", "The rest of the states lies in shells that aren't named, such as most elements' outer s, or in no orbital, as between the atoms. Most metals' empty p shells aren't projected on, so their neighbours' counts and shares take in part of that weight.", "The remaining notes are on the crystal's structure and ground state.", "In a crystal of molecules, the gap in r²SCAN+rVV10 was typically 35 to 45% narrower than by G₀W₀ in our tests."], "caution": "Some of these results are doubtful; see the notes after them.", "values": {"filled_shells": {"N 2p": {"electrons_per_atom": 3.8, "centre_eV": -5.88, "lower_mark_eV": -10.3, "upper_mark_eV": -0.8}, "H 1s": {"electrons_per_atom": 0.5, "centre_eV": -6.35, "lower_mark_eV": -9.4, "upper_mark_eV": -3.6}, "C 2p": {"electrons_per_atom": 2.6, "centre_eV": -5.28, "lower_mark_eV": -9.0, "upper_mark_eV": -1.7}, "O 2p": {"electrons_per_atom": 4.9, "centre_eV": -3.81, "lower_mark_eV": -7.9, "upper_mark_eV": -1.2}}, "shares_within_0.3_eV_of_the_valence_band_top_percent": {"C 2p": 53, "N 2p": 44, "O 2p": 1, "the rest": 1}, "shares_within_0.3_eV_of_the_conduction_band_bottom_percent": {"C 2p": 73, "N 2p": 18, "H 1s": 4, "the rest": 5}, "shares_of_the_highest_filled_state_percent": {"N 2p": 50, "C 2p": 47, "O 2p": 2, "the rest": 1}, "shares_of_the_lowest_empty_state_percent": {"C 2p": 70, "N 2p": 20, "H 1s": 5, "the rest": 5}}, "structure": {"cell": {"a": 7.313, "b": 9.026, "c": 10.283, "alpha": 92.89, "beta": 94.08, "gamma": 113.22}, "sites": [["N", "2i", 0.1811, 0.9626, 0.3699], ["N", "2i", 0.2543, 0.1914, 0.5103], ["H", "2i", 0.0767, 0.6666, 0.9355], ["H", "2i", 0.11, 0.7592, 0.244], ["H", "2i", 0.1408, 0.507, 0.1199], ["H", "2i", 0.1426, 0.0221, 0.2961], ["H", "2i", 0.1865, 0.6006, 0.4174], ["H", "2i", 0.1788, 0.5973, 0.6859], ["H", "2i", 0.2312, 0.252, 0.433], ["H", "2i", 0.3188, 0.9062, 0.0445], ["H", "2i", 0.3206, 0.2549, 0.5984], ["H", "2i", 0.3264, 0.0177, 0.6909], ["H", "2i", 0.3516, 0.7815, 0.77], ["H", "2i", 0.3652, 0.6568, 0.9907], ["H", "2i", 0.3887, 0.0884, 1.0094], ["H", "2i", 0.3928, 0.4092, 0.7963], ["H", "2i", 0.4301, 0.6731, 0.6538], ["H", "2i", 0.4131, 0.5419, 0.2783], ["H", "2i", 0.4624, 0.7292, 0.1314], ["Mg", "1a", 0, 0, 0], ["C", "2i", 0.0853, 0.3789, 0.088], ["C", "2i", 0.1222, 0.2859, 0.199], ["C", "2i", 0.1611, 0.808, 0.3444], ["C", "2i", 0.1713, 0.3527, 0.9624], ["C", "2i", 0.2018, 0.7236, 0.4404], ["C", "2i", 0.2406, 0.0408, 0.4917], ["C", "2i", 0.264, 0.7993, 0.5694], ["C", "2i", 0.2824, 0.956, 0.5934], ["C", "2i", 0.3085, 0.7089, 0.6762], ["O", "2i", 0.0589, 0.1338, 0.1805], ["O", "2i", 0.1294, 0.2101, 0.9165], ["O", "2i", 0.2126, 0.3663, 0.3045], ["O", "2i", 0.2765, 0.4756, 0.9078], ["O", "2i", 0.2787, 0.9975, 0.0411], ["O", "2i", 0.4151, 0.7593, 0.0483], ["O", "2i", 0.4706, 0.3645, 0.7436]], "relaxed_in": "r²SCAN+rVV10", "starting_structure": "a measured one from the Crystallography Open Database"}, "ground_state": {"method": "r²SCAN+rVV10", "program": "our DFT code", "energy_above_hull_meV_per_atom": 88, "magnetic_order": "none"}, "notes_on_the_results": {"notes": ["What a shell has below the lowest energy that is counted, as in the 2s bands of N, O and F, is left out, so its count can be short. That limit may run through a band here, so the marks and centres of N 2p may depend on it.", "The remaining notes are on the crystal's structure and ground state.", "Its volume ends 5% smaller than in the measured structure from which it began. The calculation leaves out thermal and zero-point expansion."]}, "run_times": {"this_property": ["Our DFT code, r²SCAN+rVV10 single point with density of states (71 atoms, 36 k-points, 378-point k-mesh for the density of states): 5.1 min on 16 vCPUs (Intel Xeon)."]}}